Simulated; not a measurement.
{"formula": "AlTe", "space_group": "C2/m", "property": "band gap", "method": {"name": "HSE06, without phonons or spin–orbit coupling, but for the values that name the coupling", "program": "dft", "known_error": "In our tests on 150 semiconductors to which it gave 1 to 4 eV, HSE06 missed the measured gap by 0.3 eV on average, and was up to about 1 eV too narrow in ionic ones."}, "notes": ["HSE06's band edges were sought on its k-mesh, at points where the ground state's bands lie at or near their edges, and where its own levels pointed to a narrower gap. So a place that symmetry doesn't fix is usually taken from those bands, and is only rough.", "The change that spin–orbit coupling makes to the gap is from HSE06 made self-consistent with it.", "In our tests on 16 gaps under 4 eV, HSE06 with the coupling was 0.2 eV narrower than measured on average, and it can be 1 eV narrower in an ionic crystal.", "Coordinates of k are in the reciprocal axes of the conventional cell."], "structure": {"cell": {"a": 17.989, "b": 4.093, "c": 10.701, "beta": 106.44}, "sites": [["Al", "4i", 0.0656, 0, 0.0864], ["Al", "4i", 0.255, 0, 0.6962], ["Al", "4i", 0.3592, 0, 0.5782], ["Te", "4i", 0.0451, 0, 0.3265], ["Te", "4i", 0.3432, 0, 0.3234], ["Te", "4i", 0.344, 0, 0.9431]], "relaxed_in": "r²SCAN+rVV10", "starting_structure": "a calculated one from the Alexandria database"}, "values": {"band_gap_eV": 2.15, "gap_type": "indirect", "valence_top_at": "zone-boundary point k = (1, 0, −0.5)", "conduction_bottom_at": "near k = (0, 0.36, 0.49)", "least_direct_gap_eV": 2.31, "least_direct_gap_at": "zone-boundary point k = (1, 0, −0.5)", "band_gap_with_spin_orbit_eV": 2.09, "least_direct_gap_with_spin_orbit_eV": 2.25}, "ground_state": {"method": "r²SCAN+rVV10", "program": "dft", "energy_above_hull_meV_per_atom": 3, "band_gap_eV": 1.78, "band_gap_with_spin_orbit_eV": 1.73, "magnetic_order": "none"}, "notes_on_the_results": {"notes": ["The remaining notes are on the crystal's structure and ground state.", "An estimate puts this formula's other structure higher. It rests on a stored DFT result in the DFT code's r²SCAN, shifted by a fit to the scale of the DFT code's r²SCAN+rVV10. Only the shift depends on a structure that a learned potential relaxed."]}, "run_times": {"this_property": ["HSE06 single point with band energies, 2 runs (12 atoms): 16 s (15 k-points, bands at 2 k-points) and 35 s (36 k-points, bands at 5 k-points) on 16 vCPUs (AMD EPYC).", "HSE06+SOC single point with band energies (12 atoms, 15 k-points, bands at 2 k-points): 85 s on 16 vCPUs (AMD EPYC).", "Together these used 36 vCPU-minutes."]}}